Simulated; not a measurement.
{"formula": "C32H34Cl4O6W2", "space_group": "P-1", "property": "Bader charges", "method": {"name": "r²SCAN+rVV10, with Bader's analysis of an all-electron density by linearised augmented plane waves (LAPW), on the structure that was relaxed by PAW", "program": "dft", "known_error": "We give no figure for the error by LAPW, which is used since the crystal has a C–C bond under 1.3 Å. How the electrons of a short C–C bond, triple or double, are divided between its two carbons is sensitive to the method and the basis, so those carbons' own charges are less sure than an element's mean."}, "notes": ["Sites are numbered by element in the order of the structure's list, and are given only where an element's atoms differ by 0.05 e or more.", "A Bader charge is not an oxidation state: in a salt it's usually smaller, and in an alloy it also counts how the atoms share the space.", "Our own script averages the atoms' charges, and gives any maximum of the density on a bond between two like atoms of a non-metal or metalloid to those atoms.", "The values leave out spin–orbit coupling.", "The remaining notes are on the crystal's structure and ground state.", "In a crystal of molecules, the gap in r²SCAN+rVV10 was typically 35 to 45% narrower than by G₀W₀ in our tests."], "values": {"mean_charges_e": {"W": 1.74, "H": 0.03, "C": 0.11, "O": -1.2, "Cl": -0.25}, "charges_of_unlike_sites_e": {"H1": 0.12, "H2": 0.11, "H3": 0.03, "H4": 0.02, "H5": 0.03, "H6": 0.02, "H7": 0.02, "H8": 0.02, "H9": 0.02, "H10": 0.03, "H11": 0.02, "H12": 0.03, "H13": 0.01, "H14": 0.03, "H15": 0.03, "H16": 0.02, "H17": 0.02, "C1": -0.43, "C2": 0.27, "C3": 0.87, "C4": -0.17, "C5": 0.88, "C6": 0.84, "C7": 0.05, "C8": 0.05, "C9": -0.14, "C10": -0.14, "C11": -0.15, "C12": 0.05, "C13": -0.13, "C14": -0.15, "C15": 0.04, "C16": 0.04}, "mean_basin_volumes_Å3": {"W": 12.9, "H": 6.7, "C": 10.1, "O": 19.5, "Cl": 33.3}}, "structure": {"cell": {"a": 6.549, "b": 11.34, "c": 11.475, "alpha": 88.45, "beta": 84.5, "gamma": 85.25}, "sites": [["W", "2i", 0.0946, 0.2522, 0.2229], ["H", "2i", -0.0286, 0.1109, 0.7802], ["H", "2i", 0.1415, 0.7526, 0.1558], ["H", "2i", 0.1851, 0.3658, 0.4993], ["H", "2i", 0.252, 0.4873, 0.4083], ["H", "2i", 0.2031, 0.1603, 0.5108], ["H", "2i", 0.2989, 0.0304, 0.4366], ["H", "2i", 0.3139, 0.5385, 0.2194], ["H", "2i", 0.3327, 0.8055, 0.9898], ["H", "2i", 0.3752, 0.484, 0.077], ["H", "2i", 0.3584, 0.9933, 0.828], ["H", "2i", 0.4333, 0.9592, 0.2658], ["H", "2i", 0.4419, 0.4021, 0.4794], ["H", "2i", 0.4997, 0.3183, 0.9737], ["H", "2i", 0.3998, -0.0016, 0.1179], ["H", "2i", 0.4141, 0.1743, 0.9781], ["H", "2i", 0.4273, 0.5015, 0.8306], ["H", "2i", 0.4684, 0.1175, 0.5], ["C", "2i", 0.0139, 0.0432, 0.0371], ["C", "2i", 0.051, 0.7935, 0.2303], ["C", "2i", 0.0308, 0.6623, 0.9093], ["C", "2i", 0.042, 0.121, 0.1056], ["C", "2i", 0.0909, 0.8538, 0.6862], ["C", "2i", 0.0998, 0.6282, 0.6915], ["C", "2i", 0.3026, 0.3974, 0.435], ["C", "2i", 0.3307, 0.1209, 0.4528], ["C", "2i", 0.3457, 0.3173, 0.3331], ["C", "2i", 0.3616, 0.1908, 0.3417], ["C", "2i", 0.3949, 0.3513, 0.2129], ["C", "2i", 0.4146, 0.4747, 0.167], ["C", "2i", 0.4203, 0.146, 0.2273], ["C", "2i", 0.4379, 0.2451, 0.1469], ["C", "2i", 0.4752, 0.0204, 0.1944], ["C", "2i", 0.5079, 0.233, 0.0198], ["O", "2i", 0.0962, 0.6144, 0.9893], ["O", "2i", 0.1835, 0.9217, 0.6318], ["O", "2i", 0.2157, 0.5604, 0.6422], ["Cl", "2i", 0.1878, 0.7614, 0.3566], ["Cl", "2i", 0.1924, 0.2654, 0.7556]], "relaxed_in": "r²SCAN+rVV10", "starting_structure": "a measured one from the Crystallography Open Database"}, "ground_state": {"method": "r²SCAN+rVV10", "program": "dft", "energy_above_hull_meV_per_atom": 262, "magnetic_order": "none"}, "notes_on_the_results": {"notes": ["The basins leave out 2% of the cell, where the density is under 0.001 electrons per bohr³."]}, "run_times": {"this_property": ["r²SCAN+rVV10 all-electron LAPW single point with Bader charges (78 atoms, 54 k-points): 16 min on 16 vCPUs (Intel Xeon)."]}}